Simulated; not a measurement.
{"formula": "TaV4Al3", "space_group": "Pmmm", "property": "Bader charges", "method": {"name": "r²SCAN, with Bader's analysis of the density", "program": "our DFT code", "known_error": "In our tests on over 100 crystals, our DFT code's and VASP's mean charges of an element differed by 0.01 e in the median, and by about 0.3 e at most, in perchlorates, where our DFT code's match a calculation with all the electrons."}, "notes": ["Sites are numbered by element in the order of the structure's list, and are given only where an element's atoms differ by 0.05 e or more.", "A Bader charge is not an oxidation state: in a salt it's usually smaller, and in an alloy it also counts how the atoms share the space.", "Our own script averages the atoms' charges, and gives any maximum of the density on a bond between two like atoms of a non-metal or metalloid to those atoms.", "Electrons between the atoms, as in an electride, count as an atom's unless the density has a maximum there.", "The values leave out spin–orbit coupling.", "The remaining notes are on the crystal's structure and ground state.", "r²SCAN can give a metal moments that are too large, or that the real one lacks, and can choose the wrong order."], "structure": {"cell": {"a": 3.514, "b": 4.065, "c": 8.364}, "sites": [["Ta", "1a", 0, 0, 0], ["V", "2r", 0, 0.5, 0.2586], ["V", "2s", 0.5, 0, 0.2545], ["Al", "1c", 0, 0, 0.5], ["Al", "1f", 0.5, 0.5, 0], ["Al", "1h", 0.5, 0.5, 0.5]], "relaxed_in": "r²SCAN", "starting_structure": "a calculated one from the Alexandria database"}, "values": {"mean_charges_e": {"Ta": -0.64, "V": 0.3, "Al": -0.18}, "charges_of_unlike_sites_e": {"Al1": -0.22, "Al2": 0.09, "Al3": -0.42}, "mean_basin_volumes_Å3": {"Ta": 20.9, "V": 13.4, "Al": 15.0}}, "ground_state": {"method": "r²SCAN", "program": "our DFT code", "energy_above_hull_meV_per_atom": 120, "magnetic_order": "antiferromagnetic"}, "run_times": {"this_property": ["Our DFT code, r²SCAN single point with Bader charges (16 atoms, 360 k-points, spin-polarised): 93 s on 16 vCPUs (AMD EPYC)."]}}